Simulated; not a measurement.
{"formula": "MgNiGe2O6", "space_group": "C2/c", "property": "magnetic ordering temperature, exchange couplings and magnons", "method": {"name": "r²SCAN+U (U = 2.4 eV on Ni) fit to collinear orders' energies, with a classical Monte Carlo", "program": "The DFT code and UppASD 6.0.2", "known_error": "On oxides and fluorides with a U it was mostly too low, and came within a quarter of the measured ordering temperature for 7 of 9 in our first test but only 1 of 11 in a second, where it gave 0.1 to 2 times the measured one, and it was far too high for a ferromagnetic iodide."}, "notes": ["The couplings are from the energies of collinear orders, with the relaxed crystal held. 14 runs were made, in cells of up to 40 atoms. The k-meshes have 24 to 48 points.", "The magnons are from linear spin-wave theory without anisotropy.", "The Curie–Weiss temperature is much rougher than an ordering temperature, and can have the wrong sign where couplings compete.", "A coupling's neighbours are the number of such pairs that an atom of its first site has, on average.", "With the same couplings, quantum spins S would have mean-field and Curie–Weiss temperatures (S + 1)/S times as large as these classical ones.", "With a U the couplings and magnons may still be too strong. Classical spins order too low, which can hide that in the temperature.", "The remaining notes are on the crystal's structure and ground state.", "In our tests on oxides of divalent Mn or Ni, the gap in r²SCAN with a U was mostly too narrow, by up to 1.8 eV.", "r²SCAN+U can choose the wrong magnetic order, or give one to a crystal that really has none."], "caution": "Some of these results are doubtful; see the notes after them.", "structure": {"cell": {"a": 9.601, "b": 8.891, "c": 5.153, "beta": 100.7}, "sites": [["Mg", "4e", 0, 0.2328, 0.25], ["Ni", "4e", 0, 0.5913, 0.25], ["Ge", "8f", 0.199, 0.0947, 0.7936], ["O", "8f", 0.1162, 0.4095, 0.1306], ["O", "8f", 0.1173, 0.2439, 0.6186], ["O", "8f", 0.1383, 0.0704, 0.1017]], "relaxed_in": "r²SCAN+U (U = 2.4 eV on Ni)", "starting_structure": "a calculated one from the Materials Project"}, "values": {"neel_temperature_K": 13, "mean_field_temperature_K": 21, "curie_weiss_temperature_K": 2.3, "model_keeps_the_order": true, "magnon_bandwidth_meV": 8.1, "fastest_magnon_speed_km_per_s": 1.9, "slowest_magnon_speed_km_per_s": 1.0, "mean_spins_with_what_they_induce_μB": {"Ni": 2.0}, "chief_couplings": [{"pair": "Ni–Ni", "distance_Å": 3.05, "neighbours": 2, "spins": "parallel", "J_meV": 1.44}, {"pair": "Ni–Ni", "distance_Å": 5.15, "neighbours": 2, "spins": "parallel", "J_meV": 0.06}, {"pair": "Ni–Ni", "distance_Å": 5.75, "neighbours": 2, "spins": "opposed", "J_meV": -1.2}]}, "ground_state": {"method": "r²SCAN+U", "program": "dft", "energy_above_hull_meV_per_atom": 13, "magnetic_order": "antiferromagnetic"}, "notes_on_the_results": {"notes": ["They are fitted to E = −Σ J e·e over pairs of unit vectors, so a positive J favours parallel spins. There are 5 couplings, out to 6.5 Å, which take in those of longer bonds. Of the couplings, 2 are too small to tell from none, and taken as none. The fit misses the energies by 0.06 meV per spin, where those energies span 5.2 meV per spin. So large a misfit could hide weak couplings that matter, so the results are rough.", "All of one atom's couplings add up to: Ni +5.39 meV. In such a sum each counts as positive where it favours this order. In the model, parallel spins lie 2.4 meV per spin above this order, with the structure held.", "In the model this order is stable against every small turn, so no spiral, canting or other order lies lower."]}, "run_times": {"this_property": ["r²SCAN+U single point, 12 runs (40 atoms, spin-polarised): from 12 s (3×3×3 k-mesh) to 18 s (30 k-points) on 16 vCPUs (AMD EPYC), summing to 3.0 min.", "r²SCAN+U single point, 2 runs (20 atoms, 48 k-points, spin-polarised): 24 to 33 s each on 4 vCPUs (AMD EPYC).", "UppASD, classical Heisenberg Monte Carlo temperature scan with the model's ground state and spin waves (4 spins and 12 couplings per cell, supercells of some thousands of spins): 18 s on 16 vCPUs (AMD EPYC).", "Together these used 57 vCPU-minutes."]}}